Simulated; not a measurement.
{"case": "B in place of Ge at the interface of GeO₂ on Ge(111)", "method": "The results below are calculated by density functional theory, and not measured. Each follows the name of its functional. The learned potential PET-MAD relaxed 278 starting structures. From its lowest and displacements of the best, r²SCAN in our DFT code (PAW, 500 eV, Gaussian smearing of 0.1 eV) relaxed 25 to 0.02 eV/Å on a shifted 3×3 k-mesh, and gave the listed sites' values on 6×6. The slab has a dipole correction. Its two ends are held, at the distance that PET-MAD's relaxation or else the clean cell gave, unless r²SCAN's stress across it was over 0.3 GPa and so reset that. HSE06, also in our DFT code, ran on the whole cell at r²SCAN's structures. Its value is its difference from r²SCAN on 3×3, added to r²SCAN's. Taking that on 2×2 instead moves the energies and shifts that are given by up to 0.05 eV. A site has spin only where a moment is given. Nothing has spin–orbit coupling.", "check_against_measurements": "This method failed its check against measurements: at Si/SiO₂, r²SCAN missed six segregation energies from silicon's interior by 0.46 eV (root mean square), binding all five donors and acceptors 0.4 to 0.5 eV too weakly, and HSE06 did no better. Four energies that involve the oxide's interior put the dopant 2.5 to 4.6 eV too high there, and five potential steps missed measured changes in the band offset, mostly at unknown densities of dopant, by 1.06 eV, against 0.64 eV for guessing no change. No measurement tested the offsets themselves, which site is lowest, or any interface but SiO₂ on Si and on SiC.", "numerical_checks": "In 13 cases at insulators, r²SCAN single points in VASP came within 0.06 eV of our DFT code's for one segregation energy each and any shift, and a finer k-mesh moved those by up to 0.03 eV. A longer search found one lower site for that energy, of N by 0.18 eV, and a form of Se in Si that only a dense sheet can take.", "limits": "This is one ordered interface at 0 K, with one dopant atom in each cell. It has no steps, dislocations, vacancies, clusters or second phases, which can dominate a real sample, and nothing tests whether so much of the dopant would dissolve.", "interface": "Calculated figures here are r²SCAN's, unless another method is named. The slab has 31 Å of Ge(111), at r²SCAN's lattice constant (a = 5.676 Å), under 16 Å of GeO₂. The oxide is one small network of GeO₄ tetrahedra, of about 3.8 g/cm³ on average, which stands in for the glass but repeats with the cell. The middle of its widest cage is about 2.7 Å from the nearest atom. No bond dangles, and hydrogen closes both outer faces. The cell has four Ge atoms that bond both to O and to the semiconductor, with which they are counted. They lie in one plane, and each has one O neighbour. It is from 96 networks that were annealed by switching bonds under a model of springs. Of the denser ones, the learned potential PET-MAD picked and annealed four of low energy, and r²SCAN's energies chose among those. A real interface has many local structures, and this is only one. It was relaxed in r²SCAN with its top free, and its outer atoms at both ends are held from then on. Two dozen coolings of 3 ps with PET-MAD, which began at 700 to 1900 K, all returned to it.", "definitions": "The segregation energy is that of the cell with B on the lowest site found at the interface, less that with it on the lowest found in one side's interior, both in place of Ge. It is negative where the dopant prefers the interface, which reaches from about 4.4 Å under the boundary to 4.0 Å over it. The boundary is the height at which Ge, below, meets GeO₂. The energies in sites count from that lowest site at the interface. Every cell is neutral and has one dopant, so in an interior too the dopants form a sheet. Its carriers can pass to the other side, 1 to 2 nm away, so that reference isn't a bulk crystal's at a set Fermi level. The shift, or potential step, is the rise that the dopant gives to the bands of GeO₂ against those of Ge, from the electrostatic potential at each side's deep atoms. B was also tried in place of O or as an interstitial, with DFT only where the potential put that near the lowest. Sites that replace different atoms are compared at the chemical potentials that the crystals Ge and GeO₂ set, which is the oxygen-poor limit, with silica or germania in the quartz form.", "warnings": ["There is no value at a lower density, so how far the results are from a lone dopant's is untested.", "Some of these results are doubtful; see the notes after them."], "dopant_density_in_1e14_per_cm2": 1.79, "segregation_energy_eV": {"from the interior of Ge": {"r2SCAN": -1.86, "HSE06": -1.81}, "from the interior of GeO₂": {"r2SCAN": null, "HSE06": null}}, "potential_step_eV": {"r2SCAN": 0.3, "HSE06": 0.25}, "lowest_site_at_the_interface": {"relaxed_in": "r2SCAN", "place": "the interface", "sort": "in place of Ge", "height_over_the_boundary_A": 2.7, "neighbours": "3 O at 1.37 to 1.39 Å", "replaces_atom": 89, "moved_off_that_site_A": 0.7, "largest_move_of_another_atom_A": 1.1}, "partition_energy_eV": {"inside GeO₂ less inside Ge": {"r2SCAN": null, "HSE06": null}}, "sites": [{"relaxed_in": "r2SCAN", "place": "the interior of Ge", "sort": "in place of Ge", "height_over_the_boundary_A": -13.9, "neighbours": "4 Ge at 2.13 to 2.20 Å", "replaces_atom": 36, "counts_as_the_interface": false, "energy_eV": {"r2SCAN": 1.86, "HSE06": 1.81}}, {"relaxed_in": "r2SCAN", "place": "the sixth atomic layer of Ge", "sort": "in place of Ge", "height_over_the_boundary_A": -8.3, "neighbours": "4 Ge at 2.12 to 2.19 Å", "replaces_atom": 24, "counts_as_the_interface": false, "energy_eV": {"r2SCAN": 1.8}, "raises_the_upper_ends_levels_against_the_lowers_by_eV": {"r2SCAN": 0.17}}, {"relaxed_in": "r2SCAN", "place": "the third atomic layer of Ge", "sort": "in place of Ge", "height_over_the_boundary_A": -4.2, "neighbours": "4 Ge at 2.07 to 2.19 Å", "replaces_atom": 10, "counts_as_the_interface": true, "energy_eV": {"r2SCAN": 1.68}, "potential_step_eV": {"r2SCAN": 0.26}}, {"relaxed_in": "r2SCAN", "place": "the first atomic layer of Ge", "sort": "in place of Ge", "height_over_the_boundary_A": -0.7, "neighbours": "1 O at 1.36 Å and 3 Ge at 2.24 to 2.26 Å", "replaces_atom": 3, "counts_as_the_interface": true, "energy_eV": {"r2SCAN": 1.12}, "potential_step_eV": {"r2SCAN": 0.08}}, {"relaxed_in": "r2SCAN", "place": "the interface", "sort": "in place of Ge", "height_over_the_boundary_A": 2.2, "neighbours": "4 O at 1.44 to 1.52 Å", "replaces_atom": 96, "counts_as_the_interface": true, "energy_eV": {"r2SCAN": 0.69}, "potential_step_eV": {"r2SCAN": 1.91}}, {"relaxed_in": "r2SCAN", "place": "the interface", "sort": "in place of Ge", "height_over_the_boundary_A": 2.3, "neighbours": "4 O at 1.44 to 1.52 Å", "replaces_atom": 89, "counts_as_the_interface": true, "energy_eV": {"r2SCAN": 0.7}, "potential_step_eV": {"r2SCAN": 1.92}}, {"relaxed_in": "r2SCAN", "place": "the interface", "sort": "in place of Ge", "height_over_the_boundary_A": 2.3, "neighbours": "3 O at 1.37 to 1.39 Å", "replaces_atom": 96, "moved_off_that_site_A": 0.8, "largest_move_of_another_atom_A": 1.0, "counts_as_the_interface": true, "energy_eV": {"r2SCAN": 0.47}, "potential_step_eV": {"r2SCAN": 0.76}}, {"relaxed_in": "r2SCAN", "place": "the interface", "sort": "in place of Ge", "height_over_the_boundary_A": 2.7, "neighbours": "3 O at 1.37 to 1.39 Å", "replaces_atom": 89, "moved_off_that_site_A": 0.7, "largest_move_of_another_atom_A": 1.1, "counts_as_the_interface": true, "energy_eV": {"r2SCAN": 0.0, "HSE06": 0.0}, "potential_step_eV": {"r2SCAN": 0.3, "HSE06": 0.25}}, {"relaxed_in": "r2SCAN", "place": "the interior of GeO₂", "sort": "in place of Ge", "height_over_the_boundary_A": 7.3, "neighbours": "4 O at 1.46 to 1.48 Å", "replaces_atom": 85, "moment_muB": {"r2SCAN": 0.6}, "counts_as_the_interface": false, "energy_eV": {"r2SCAN": 0.97}, "raises_the_upper_ends_levels_against_the_lowers_by_eV": {"r2SCAN": 1.92}}], "change_in_an_electrons_potential_energy": {"about": "In r²SCAN, with the dopant on that lowest site: the median over the other atoms in slices of 4 Å, against the deep atoms of Ge.", "height_over_the_boundary_A": [-31, -26, -22, -18, -14, -10, -6, -2, 2, 6, 10, 14], "eV": [-0.01, -0.01, 0.0, 0.01, 0.03, 0.06, 0.1, 0.05, 0.23, 0.31, 0.3, 0.28]}, "why_null": ["For r²SCAN's segregation energy from GeO₂, HSE06's segregation energy from GeO₂, r²SCAN's partition energy and HSE06's partition energy: inside GeO₂ the dopant trades charge with Ge, so that its energy there is largely that of charging the slab, and depends on its depth."], "structures": {"about": "Cartesian positions in Å, both relaxed in r²SCAN. The doped one has the lowest site at the interface, and began from PET-MAD's relaxed structure. Atoms count from 1.", "cell": [[8.0271, 0.0, 0.0], [-4.0135, 6.9517, 0.0], [0.0, 0.0, 63.1254]], "boundary_z": 39.14, "held_atoms": [73, 74, 75, 76, 77, 78, 79, 80, 81, 82, 83, 84, 92, 93, 99, 102, 104, 105, 106, 107, 124, 128, 132, 133, 143], "clean": ["Ge 3.989 6.809 38.329", "Ge 2.090 3.578 38.318", "Ge -1.984 3.490 38.192", "Ge 0.018 6.885 38.303", "Ge 0.041 4.616 37.440", "Ge 4.060 4.595 37.314", "Ge 6.041 1.121 37.573", "Ge 1.992 1.168 37.739", "Ge 0.032 4.603 35.006", "Ge 4.028 4.623 34.913", "Ge 6.031 1.146 35.096", "Ge 2.008 1.149 35.202", "Ge 4.006 2.269 34.249", "Ge 2.009 5.803 34.192", "Ge -1.971 5.813 34.237", "Ge 0.023 2.275 34.252", "Ge 4.017 2.280 31.787", "Ge 2.015 5.793 31.746", "Ge -1.982 5.802 31.778", "Ge 0.021 2.286 31.792", "Ge 4.031 6.937 30.941", "Ge 2.018 3.460 30.967", "Ge 6.032 3.462 30.998", "Ge 0.011 6.940 30.919", "Ge 4.028 6.940 28.489", "Ge 2.018 3.461 28.506", "Ge 6.032 3.463 28.527", "Ge 0.010 6.941 28.473", "Ge 0.008 4.617 27.683", "Ge 4.026 4.619 27.686", "Ge 6.033 1.154 27.678", "Ge 2.015 1.152 27.667", "Ge 0.008 4.620 25.224", "Ge 4.025 4.621 25.227", "Ge 6.031 1.153 25.221", "Ge 2.015 1.151 25.213", "Ge 4.022 2.309 24.398", "Ge 2.015 5.784 24.410", "Ge -1.999 5.783 24.403", "Ge 0.007 2.309 24.393", "Ge 4.021 2.310 21.941", "Ge 2.014 5.785 21.949", "Ge -2.000 5.784 21.945", "Ge 0.006 2.310 21.938", "Ge 4.019 6.944 21.124", "Ge 2.013 3.470 21.123", "Ge 6.025 3.470 21.120", "Ge 0.006 6.944 21.125", "Ge 4.018 6.945 18.666", "Ge 2.012 3.471 18.665", "Ge 6.024 3.471 18.663", "Ge 0.005 6.946 18.667", "Ge 0.003 4.630 17.845", "Ge 4.016 4.630 17.844", "Ge 6.023 1.154 17.846", "Ge 2.010 1.154 17.847", "Ge 0.002 4.631 15.387", "Ge 4.016 4.631 15.387", "Ge 6.023 1.155 15.388", "Ge 2.009 1.155 15.389", "Ge 4.014 2.315 14.568", "Ge 2.008 5.791 14.567", "Ge -2.006 5.791 14.568", "Ge 0.001 2.315 14.569", "Ge 4.014 2.316 12.113", "Ge 2.007 5.792 12.112", "Ge -2.006 5.792 12.112", "Ge 0.001 2.316 12.113", "Ge 4.013 6.951 11.293", "Ge 2.006 3.475 11.294", "Ge 6.019 3.475 11.294", "Ge -0.001 6.951 11.293", "Ge 0.000 0.000 8.849", "Ge 2.007 3.476 8.849", "Ge -2.007 3.476 8.849", "Ge 4.014 0.000 8.849", "Ge 0.000 4.634 8.030", "Ge 4.014 4.634 8.030", "Ge 6.020 1.159 8.030", "Ge 2.007 1.159 8.030", "H 0.000 4.634 6.500", "H 4.014 4.634 6.500", "H 6.020 1.159 6.500", "H 2.007 1.159 6.500", "Ge 0.819 3.302 46.468", "Ge -0.225 0.699 51.177", "Ge 3.051 5.190 41.016", "Ge -2.740 5.657 49.113", "Ge 4.597 0.037 41.580", "Ge 4.655 5.844 46.004", "Ge 6.588 1.130 46.035", "Ge 0.219 2.417 53.758", "Ge 4.401 0.467 53.675", "Ge -0.199 2.610 43.571", "Ge 4.804 0.838 50.462", "Ge 5.526 3.372 41.502", "Ge 3.877 2.659 45.828", "Ge 3.012 3.385 50.022", "Ge 3.092 3.035 55.090", "Ge 2.286 0.831 43.646", "Ge 3.731 4.866 52.711", "Ge -1.474 4.986 54.065", "Ge 0.360 4.909 49.068", "H 1.716 6.843 54.083", "H 3.394 3.187 56.564", "H -2.091 4.352 55.297", "H -0.978 1.735 54.388", "O 2.319 3.895 40.071", "O -2.572 5.091 52.698", "O 0.729 1.682 52.252", "O 3.884 4.625 49.150", "O 1.149 6.408 49.457", "O -0.789 6.742 42.628", "O 0.906 0.185 49.966", "O 1.033 1.671 42.746", "O 4.045 0.384 51.962", "O 5.051 1.705 41.415", "O 0.356 4.739 47.329", "O -0.219 1.980 46.969", "O 1.894 5.946 42.100", "O -1.057 3.610 42.450", "O 4.984 1.532 46.607", "O 1.298 3.554 49.700", "O 4.349 2.134 54.256", "O 3.399 2.016 44.284", "O 6.382 1.605 50.666", "O 2.485 2.900 46.859", "O 1.523 2.299 54.918", "O 4.719 4.168 45.519", "O -2.551 6.874 44.873", "O 3.276 3.492 51.751", "O 3.129 4.636 54.335", "O -0.948 6.601 54.472", "O 4.247 4.433 42.058", "O -2.077 3.918 39.911", "O 6.633 1.586 44.342", "O -1.274 4.900 49.711", "O 3.750 6.506 40.081", "O 3.683 1.842 49.569", "O 0.090 6.415 40.017", "O 0.609 3.620 44.761", "O 3.026 6.309 52.032", "O -0.063 4.128 53.464", "O 2.983 6.380 46.181", "O -2.445 6.084 47.457"], "doped": ["Ge 3.940 7.081 38.945", "Ge 1.963 3.905 38.718", "Ge -1.928 4.006 38.574", "Ge 0.201 8.028 39.672", "Ge 0.063 5.243 37.926", "Ge 3.995 4.911 37.784", "Ge 6.110 1.536 38.125", "Ge 2.026 1.422 38.404", "Ge 0.030 4.873 35.526", "Ge 3.996 4.932 35.394", "Ge 6.002 1.416 35.645", "Ge 2.053 1.360 35.809", "Ge 3.989 2.548 34.794", "Ge 1.977 6.083 34.667", "Ge -1.964 6.060 34.730", "Ge 0.050 2.501 34.848", "Ge 4.011 2.519 32.322", "Ge 2.009 6.051 32.233", "Ge -1.986 6.045 32.278", "Ge 0.033 2.514 32.358", "Ge 4.034 7.180 31.443", "Ge 2.014 3.696 31.495", "Ge 6.041 3.686 31.539", "Ge 0.002 7.185 31.417", "Ge 4.031 7.153 28.992", "Ge 2.016 3.667 29.028", "Ge 6.037 3.663 29.058", "Ge 0.006 7.156 28.974", "Ge 0.007 4.820 28.200", "Ge 4.031 4.818 28.210", "Ge 6.035 1.358 28.182", "Ge 2.015 1.360 28.166", "Ge 0.008 4.793 25.736", "Ge 4.028 4.793 25.743", "Ge 6.032 1.329 25.724", "Ge 2.015 1.329 25.712", "Ge 4.025 2.480 24.899", "Ge 2.018 5.951 24.920", "Ge -1.998 5.952 24.910", "Ge 0.008 2.481 24.893", "Ge 4.023 2.452 22.441", "Ge 2.016 5.924 22.455", "Ge -1.999 5.924 22.449", "Ge 0.007 2.452 22.437", "Ge 4.020 7.079 21.624", "Ge 2.015 3.606 21.620", "Ge 6.027 3.606 21.616", "Ge 0.008 7.079 21.627", "Ge 4.019 7.051 19.164", "Ge 2.013 3.578 19.160", "Ge 6.025 3.578 19.158", "Ge 0.007 7.051 19.165", "Ge 0.005 4.732 18.337", "Ge 4.018 4.732 18.336", "Ge 6.025 1.255 18.340", "Ge 2.012 1.255 18.342", "Ge 0.004 4.704 15.878", "Ge 4.017 4.704 15.877", "Ge 6.024 1.227 15.880", "Ge 2.010 1.227 15.881", "Ge 4.016 2.382 15.057", "Ge 2.009 5.859 15.055", "Ge -2.004 5.859 15.056", "Ge 0.003 2.382 15.057", "Ge 4.015 2.355 12.598", "Ge 2.008 5.831 12.597", "Ge -2.005 5.831 12.598", "Ge 0.002 2.355 12.599", "Ge 4.014 6.986 11.776", "Ge 2.007 3.510 11.777", "Ge 6.021 3.510 11.777", "Ge 0.000 6.986 11.776", "Ge 0.000 0.000 9.330", "Ge 2.007 3.476 9.330", "Ge -2.007 3.476 9.330", "Ge 4.014 0.000 9.330", "Ge 0.000 4.634 8.510", "Ge 4.014 4.634 8.510", "Ge 6.020 1.159 8.510", "Ge 2.007 1.159 8.510", "H 0.000 4.634 6.980", "H 4.014 4.634 6.980", "H 6.020 1.159 6.980", "H 2.007 1.159 6.980", "Ge 0.751 3.148 46.482", "Ge -0.219 0.671 51.166", "Ge 2.808 5.353 41.494", "Ge -2.745 5.600 49.122", "B 4.332 -0.606 41.923", "Ge 4.635 5.682 46.023", "Ge 6.537 0.943 46.079", "Ge 0.219 2.417 53.758", "Ge 4.401 0.467 53.675", "Ge -0.291 2.409 43.596", "Ge 4.804 0.784 50.444", "Ge 5.280 3.577 41.652", "Ge 3.829 2.486 45.846", "Ge 3.006 3.341 50.042", "Ge 3.092 3.035 55.090", "Ge 2.257 0.667 43.648", "Ge 3.732 4.849 52.709", "Ge -1.474 4.986 54.065", "Ge 0.342 4.832 49.069", "H 1.716 6.843 54.083", "H 3.394 3.187 56.564", "H -2.091 4.352 55.297", "H -0.978 1.735 54.388", "O 2.214 4.053 40.479", "O -2.572 5.084 52.698", "O 0.714 1.669 52.250", "O 3.860 4.592 49.170", "O 1.113 6.351 49.429", "O -0.832 6.580 42.622", "O 0.924 0.140 49.970", "O 0.990 1.525 42.768", "O 4.056 0.361 51.960", "O 4.533 2.076 41.139", "O 0.324 4.602 47.335", "O -0.292 1.838 47.004", "O 1.461 5.858 42.521", "O -1.241 3.371 42.514", "O 4.922 1.341 46.624", "O 1.290 3.498 49.728", "O 4.349 2.134 54.256", "O 3.367 1.855 44.287", "O 6.386 1.551 50.619", "O 2.421 2.736 46.852", "O 1.523 2.299 54.918", "O 4.703 3.990 45.586", "O -2.597 6.693 44.853", "O 3.278 3.460 51.769", "O 3.129 4.636 54.335", "O -0.948 6.601 54.472", "O 4.099 4.617 42.454", "O -2.188 4.483 40.272", "O 6.598 1.339 44.375", "O -1.288 4.832 49.726", "O 3.461 6.751 40.640", "O 3.683 1.806 49.570", "O 0.329 6.480 40.540", "O 0.504 3.448 44.775", "O 3.023 6.284 52.019", "O -0.063 4.128 53.464", "O 2.962 6.202 46.241", "O -2.448 5.986 47.456"]}, "notes_on_the_results": {"warnings": ["The doped cell has a partly filled band. So its step includes the band bending in Ge by any carriers that balance the dopant's charge, and isn't a change in the band offset."]}, "run_times": ["r²SCAN relaxation in our DFT code, 15 runs (145 atoms): 293 to 884 s each on 16 vCPUs (AMD EPYC, Intel Xeon).", "search of the dopant's sites with the learned potential PET-MAD (145 atoms): 742 s on 16 vCPUs (AMD EPYC).", "r²SCAN relaxation in our DFT code, 20 runs (145 atoms): 505 to 1,564 s each on 32 vCPUs (AMD EPYC, Intel Xeon).", "run in our DFT code that needed a larger machine, 2 runs (145 atoms): 857 to 1,072 s each on 60 vCPUs (Intel Xeon).", "r²SCAN single point in our DFT code, 2 runs (145 atoms): 1,173 to 1,336 s each on 60 vCPUs (Intel Xeon).", "r²SCAN single point in our DFT code, 9 runs (145 atoms): 308 to 393 s each on 32 vCPUs (AMD EPYC).", "r²SCAN single point in our DFT code, 9 runs (145 atoms): 77 to 388 s each on 16 vCPUs (AMD EPYC).", "HSE06 single point in our DFT code, 3 runs (145 atoms): 194 to 410 s each on 60 vCPUs (AMD EPYC, Intel Xeon).", "HSE06 single point in our DFT code, 3 runs (145 atoms): 138 to 198 s each on 32 vCPUs (AMD EPYC).", "r²SCAN band edges of a bulk crystal in our DFT code, 2 runs (2 atoms): 4 to 6 s each on 16 vCPUs (AMD EPYC).", "HSE06 band edges of a bulk crystal in our DFT code (2 atoms): 6 s on 16 vCPUs (AMD EPYC)."]}